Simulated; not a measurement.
{"formula": "TaCr4Al", "space_group": "F-43m", "property": "electric field gradients and quadrupole couplings", "method": {"name": "r²SCAN", "program": "dft", "known_error": "In our tests on 74 crystals, 83 quadrupole couplings of various elements lay typically 10% from the measured ones, and within 25% four times in five, though small ones can be far off."}, "notes": ["The gradients are for atoms at rest. Vzz is the tensor's principal value of largest size. A coupling is the size of eQVzz/h, for the isotope's tabulated quadrupole moment Q (Stone, IAEA, INDC(NDS)-0833, 2021).", "Spin–orbit coupling is left out, which can move the gradients at and beside Ta. In our tests it moved some heavy elements' by next to nothing, and Bi's in Bi₂Se₃ by over half.", "The remaining notes are on the crystal's structure and ground state.", "r²SCAN puts the magnetic metals Cr, Fe and Co too low in energy beside many of their compounds, so one that has been made can seem unstable, most of all where that element is among its competing phases."], "values": {"sites": {"Ta": {"Vzz_1e21_V_per_m2": 0.0}, "Cr": {"Vzz_1e21_V_per_m2": -3.09, "asymmetry": 0.0, "Vzz_axis": "along ⟨111⟩", "isotope": "53Cr", "quadrupole_coupling_size_MHz": 11.2, "highest_NQR_line_MHz": 5.61}, "Al": {"Vzz_1e21_V_per_m2": 0.0}}}, "structure": {"cell": {"a": 6.795}, "sites": [["Ta", "4a", 0, 0, 0], ["Cr", "16e", 0.6239, 0.6239, 0.6239], ["Al", "4c", 0.25, 0.25, 0.25]], "relaxed_in": "r²SCAN", "starting_structure": "a calculated one from the Alexandria database"}, "ground_state": {"method": "r²SCAN", "program": "dft", "energy_above_hull_meV_per_atom": 192, "magnetic_order": "none"}, "notes_on_the_results": {"notes": ["Among the atoms of Cr, Vzz lies along 4 different directions.", "By Löwdin's projections, Cr's d orbitals hold 5.25 electrons, and dxy + dx²−y² − (dxz + dyz)/2 − dz² is −0.13, with z along the axis of Vzz. These counts move charge from anions to cations, so they compare only between sites with like neighbours, and to about 0.03 electron. A positive imbalance makes Vzz more positive, but uneven p orbitals, which aren't counted, often outweigh it."]}, "run_times": {"this_property": ["r²SCAN single point with electric field gradients, 2 runs (6 atoms): 11 s (13×13×13 k-mesh) and 18 s (17×17×17 k-mesh) on 4 vCPUs (AMD EPYC).", "r²SCAN single point (6 atoms, 10×10×10 k-mesh): 8 s on 4 vCPUs (AMD EPYC).", "Together these used 2.5 vCPU-minutes."]}}